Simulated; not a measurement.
{"formula": "GdScO3", "space_group": "Imma", "property": "magnetic ordering temperature, exchange couplings and magnons", "method": {"name": "r²SCAN fit to collinear orders' energies, with a classical Monte Carlo", "program": "The DFT code and UppASD 6.0.2", "known_error": "Our tests had too few crystals with such spins to give its error."}, "notes": ["The couplings are from the energies of collinear orders, with the relaxed crystal held. 15 runs were made, in cells of up to 20 atoms. The k-meshes have 32 to 72 points.", "The magnons are from linear spin-wave theory without anisotropy.", "The Curie–Weiss temperature is much rougher than an ordering temperature, and can have the wrong sign where couplings compete.", "A coupling's neighbours are the number of such pairs that an atom of its first site has, on average.", "With the same couplings, quantum spins S would have mean-field and Curie–Weiss temperatures (S + 1)/S times as large as these classical ones.", "The model leaves out the spins' dipolar energy, which matters where they order at a few kelvin.", "The remaining notes are on the crystal's structure and ground state.", "The gap in r²SCAN is typically 20 to 30% too narrow, by our tests.", "r²SCAN can choose the wrong magnetic order, or give one to a crystal that really has none."], "values": {"neel_temperature_K": 4.8, "mean_field_temperature_K": 7.6, "curie_weiss_temperature_K": -5.1, "model_keeps_the_order": true, "magnon_bandwidth_meV": 0.6, "fastest_magnon_speed_km_per_s": 0.2, "slowest_magnon_speed_km_per_s": 0.14, "mean_spins_with_what_they_induce_μB": {"Gd": 7.0}, "chief_couplings": [{"pair": "Gd–Gd", "distance_Å": 3.73, "neighbours": 2, "spins": "opposed", "J_meV": -0.68}, {"pair": "Gd–Gd", "distance_Å": 4.06, "neighbours": 2, "spins": "opposed", "J_meV": -0.11}, {"pair": "Gd–Gd", "distance_Å": 4.2, "neighbours": 2, "spins": "opposed", "J_meV": -0.02}, {"pair": "Gd–Gd", "distance_Å": 5.57, "neighbours": 2, "spins": "parallel", "J_meV": 0.06}, {"pair": "Gd–Gd", "distance_Å": 5.62, "neighbours": 2, "spins": "parallel", "J_meV": 0.01}, {"pair": "Gd–Gd", "distance_Å": 5.66, "neighbours": 8, "spins": "parallel", "J_meV": 0.02}, {"pair": "Gd–Gd", "distance_Å": 6.62, "neighbours": 2, "spins": "opposed", "J_meV": -0.01}]}, "measured": ["Measured on GdScO3 (Pnma): Curie-Weiss temperature -6 K (approximate, Curie-Weiss fit 1.2-80 K, magnetic susceptibility).", "Measured on GdScO3 (Pnma): Néel temperature 2.6 K (by magnetisation and heat capacity, on a single crystal)."], "structure": {"cell": {"a": 5.622, "b": 8.094, "c": 5.574}, "sites": [["Gd", "4e", 0, 0.25, 0.4702], ["Sc", "4a", 0, 0, 0], ["O", "4e", 0, 0.25, 0.8724], ["O", "8g", 0.25, 0.0737, 0.25]], "relaxed_in": "r²SCAN", "starting_structure": "a calculated one from the Open Quantum Materials Database"}, "ground_state": {"method": "r²SCAN", "program": "dft", "energy_above_hull_meV_per_atom": 54, "magnetic_order": "antiferromagnetic"}, "notes_on_the_results": {"notes": ["They are fitted to E = −Σ J e·e over pairs of unit vectors, so a positive J favours parallel spins. There are 7 couplings, out to 6.6 Å, which take in those of longer bonds. The fit misses the energies by 0.00 meV per spin, where those energies span 1.7 meV per spin.", "All of one atom's couplings add up to: Gd +1.96 meV. In such a sum each counts as positive where it favours this order. In the model, parallel spins lie 1.6 meV per spin above this order, with the structure held.", "In the model this order is stable against every small turn, so no spiral, canting or other order lies lower.", "The remaining notes are on the crystal's structure and ground state.", "The crystal lies 54 meV per atom above another structure of this formula, a measured one (COD 1539552) in space group Pnma."]}, "run_times": {"this_property": ["r²SCAN single point, 14 runs (spin-polarised): from 11 s (10 atoms, 72 k-points) to 31 s (20 atoms, 32 k-points) on 4 vCPUs (AMD EPYC), summing to 5.4 min.", "r²SCAN single point (20 atoms, 32 k-points, spin-polarised): 9 s on 16 vCPUs (AMD EPYC).", "UppASD, classical Heisenberg Monte Carlo temperature scan with the model's ground state and spin waves (2 spins and 20 couplings per cell, supercells of some thousands of spins): 23 s on 16 vCPUs (AMD EPYC).", "Together these used 30 vCPU-minutes."]}}